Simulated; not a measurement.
{"formula": "Si2NCl5", "space_group": "P2_1/c", "property": "electric field gradients and quadrupole couplings", "method": {"name": "r²SCAN+rVV10", "program": "dft", "known_error": "In our tests on 74 crystals, 83 quadrupole couplings of various elements lay typically 10% from the measured ones, and within 25% four times in five, though small ones can be far off."}, "notes": ["The gradients are for atoms at rest. Vzz is the tensor's principal value of largest size. A coupling is the size of eQVzz/h, for the isotope's tabulated quadrupole moment Q (Stone, IAEA, INDC(NDS)-0833, 2021). A site's number counts its element's sites in the structure's order.", "The remaining notes are on the crystal's structure and ground state.", "In a crystal of molecules, the gap in r²SCAN+rVV10 was typically 35 to 45% narrower than by G₀W₀ in our tests."], "structure": {"cell": {"a": 6.342, "b": 12.579, "c": 11.019, "beta": 111.6}, "sites": [["Si", "4e", 0.0678, 0.0908, 0.4919], ["Si", "4e", 0.2939, 0.5043, 0.2731], ["N", "4e", 0.1375, 0.5071, 0.1108], ["Cl", "4e", 0.05, 0.7257, 0.9561], ["Cl", "4e", 0.0978, 0.0289, 0.8778], ["Cl", "4e", 0.3132, 0.1308, 0.4242], ["Cl", "4e", 0.4422, 0.6475, 0.3317], ["Cl", "4e", 0.469, 0.611, 0.6939]], "relaxed_in": "r²SCAN+rVV10", "starting_structure": "a measured one from the Crystallography Open Database"}, "values": {"sites": {"Si1": {"Vzz_1e21_V_per_m2": 1.5, "asymmetry": 0.75}, "Si2": {"Vzz_1e21_V_per_m2": -2.97, "asymmetry": 0.13}, "N": {"Vzz_1e21_V_per_m2": -4.51, "asymmetry": 0.07, "isotope": "14N", "quadrupole_coupling_size_MHz": 2.23, "highest_NQR_line_MHz": 1.71}, "Cl1": {"Vzz_1e21_V_per_m2": 19.8, "asymmetry": 0.14, "Vzz_axis": "towards a neighbouring Si", "isotope": "35Cl", "quadrupole_coupling_size_MHz": 39.0, "highest_NQR_line_MHz": 19.6}, "Cl2": {"Vzz_1e21_V_per_m2": 19.7, "asymmetry": 0.04, "Vzz_axis": "towards a neighbouring Si", "isotope": "35Cl", "quadrupole_coupling_size_MHz": 39.0, "highest_NQR_line_MHz": 19.5}, "Cl3": {"Vzz_1e21_V_per_m2": 19.9, "asymmetry": 0.13, "Vzz_axis": "towards a neighbouring Si", "isotope": "35Cl", "quadrupole_coupling_size_MHz": 39.2, "highest_NQR_line_MHz": 19.7}, "Cl4": {"Vzz_1e21_V_per_m2": 19.7, "asymmetry": 0.08, "Vzz_axis": "towards a neighbouring Si", "isotope": "35Cl", "quadrupole_coupling_size_MHz": 39.0, "highest_NQR_line_MHz": 19.5}, "Cl5": {"Vzz_1e21_V_per_m2": 19.7, "asymmetry": 0.06, "Vzz_axis": "towards a neighbouring Si", "isotope": "35Cl", "quadrupole_coupling_size_MHz": 38.8, "highest_NQR_line_MHz": 19.4}}}, "ground_state": {"method": "r²SCAN+rVV10", "program": "dft", "energy_above_hull_meV_per_atom": 30, "magnetic_order": "none"}, "notes_on_the_results": {"notes": ["By Löwdin's projections, Cl1's p orbital along the axis of Vzz holds 1.55 electrons, and the two across it 1.90 each on average; Cl3's p orbital along the axis of Vzz holds 1.55 electrons, and the two across it 1.90 each on average; Cl4's p orbital along the axis of Vzz holds 1.55 electrons, and the two across it 1.90 each on average. These counts move charge from anions to cations, so they compare only between sites with like neighbours, and to about 0.03 electron. In our tests such counts followed large changes of a gradient, but not always those of about 10%.", "The remaining notes are on the crystal's structure and ground state.", "Its volume ends 7% smaller than in the measured structure from which it began. The calculation leaves out thermal and zero-point expansion."]}, "run_times": {"this_property": ["r²SCAN+rVV10 single point with electric field gradients (32 atoms, 63 k-points): 13 s on 16 vCPUs (AMD EPYC).", "r²SCAN+rVV10 single point (32 atoms, 63 k-points): 17 s on 16 vCPUs (AMD EPYC).", "Together these used 8.0 vCPU-minutes."]}}